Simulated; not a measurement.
{"formula": "CuMg30AlO32", "space_group": "P4/mmm", "property": "phonon spectrum", "method": {"name": "harmonic phonons by finite displacements in r²SCAN", "program": "The DFT code for the forces and phonopy 4.13 for the interpolation, with our own scripts for the force constants and sums", "known_error": "In our tests of r²SCAN on insulators without moments, the highest optical frequency at Γ, without any longitudinal shift, was typically 1.3% from the measured one (91 crystals) and the entropy at 298 K 1.2% (62), with nine in ten within about 6 and 4%, but one soft polar mode was 30% too low."}, "notes": ["The force constants are from frozen waves at 6 distinct wavevectors, on a superlattice that is at least 16 Å across.", "The LO–TO splitting is from Born charges and ε∞ found by perturbation theory with r²SCAN.", "The optical frequencies at Γ are without the shift of the longitudinal modes.", "The sums over the modes are given whether or not the crystal survives to each temperature, and leave out anharmonicity and thermal expansion.", "But for a few atoms, the crystal's cell is nearly 32 copies of a smaller one.", "The smaller cell's bands and phonon branches are folded into this one's zone, so a gap may be direct, or a state or mode lie at Γ, only by that folding.", "An instability between the calculated wavevectors could be missed, as could a weak one to a uniform strain.", "The Debye temperature is that of a Debye spectrum with the same mean frequency, and can lie far from the usual one, which rests on the sound waves.", "The dispersion's lines are in the reciprocal axes of the conventional cell, and run from Γ up to the wave that doubles the primitive cell. A point with * is interpolated, which is least sure for the lowest branches, and can make a real mode imaginary. At ζ = 0 the longitudinal modes have their shift for that direction. Only the lowest and the highest modes are listed, and … stands for the rest.", "The remaining notes are on the crystal's structure and ground state.", "r²SCAN binds monovalent Cu in oxides too weakly against divalent Cu and the metal, by about 0.1 eV for each Cu atom in our test against measurement. So it makes Cu₂O unstable against CuO and Cu, though the real one is stable.", "r²SCAN puts Cu's and Ag's filled d levels too high, so such a compound's gap is typically 0.8 to 1.5 eV too narrow, and can close."], "caution": "The crystal's structure or ground state is in some doubt; see the notes after the results.", "structure": {"cell": {"a": 8.395, "c": 8.43}, "sites": [["Cu", "1a", 0, 0, 0], ["Mg", "1c", 0.5, 0.5, 0], ["Mg", "1d", 0.5, 0.5, 0.5], ["Mg", "2e", 0, 0.5, 0.5], ["Mg", "2f", 0, 0.5, 0], ["Mg", "4j", 0.2481, 0.2481, 0], ["Mg", "4k", 0.2501, 0.2501, 0.5], ["Mg", "8s", 0.2481, 0, 0.2468], ["Mg", "8t", 0.2496, 0.5, 0.2489], ["Al", "1b", 0, 0, 0.5], ["O", "2g", 0, 0, 0.2806], ["O", "2h", 0.5, 0.5, 0.2514], ["O", "4i", 0, 0.5, 0.2539], ["O", "4l", 0.2594, 0, 0], ["O", "4m", 0.2391, 0, 0.5], ["O", "4n", 0.251, 0.5, 0], ["O", "4o", 0.2485, 0.5, 0.5], ["O", "8r", 0.2494, 0.2494, 0.2504]], "relaxed_in": "r²SCAN", "starting_structure": "a calculated one from the Materials Project"}, "values": {"has_imaginary_modes": false, "highest_frequency_cm-1": 741, "optical_frequencies_at_gamma_cm-1": [98, 116, 116, 209, 209, 215, 215, 215, 215, 222, 225, 225, 229, 232, 232, 239, 239, 255, 256, 262, 267, 267, 268, 268, 271, 271, 271, 273, 273, 273, 277, 281, 282, 285, 285, 289, 289, 290, 295, 295, 307, 311, 311, 311, 313, 316, 321, 321, 321, 322, 323, 324, 324, 326, 326, 329, 330, 333, 333, 339, 344, 347, 348, 348, 348, 356, 356, 358, 359, 362, 364, 366, 366, 366, 367, 369, 369, 370, 370, 375, 377, 378, 378, 378, 378, 380, 380, 381, 381, 381, 381, 382, 384, 384, 387, 387, 396, 402, 403, 404, 404, 409, 409, 412, 412, 412, 416, 416, 418, 418, 418, 421, 421, 423, 425, 426, 426, 427, 427, 429, 429, 437, 437, 438, 441, 444, 444, 444, 444, 446, 446, 447, 454, 454, 454, 456, 456, 457, 464, 466, 466, 467, 468, 475, 475, 482, 485, 485, 497, 497, 502, 507, 509, 510, 510, 515, 515, 516, 516, 531, 544, 544, 552, 560, 562, 562, 577, 580, 580, 582, 585, 585, 586, 594, 594, 595, 596, 596, 597, 604, 604, 614, 617, 631, 631, 633, 633, 648, 650], "highest_longitudinal_frequency_at_gamma_cm-1": 741, "frequencies_at_zone_boundary_cm-1": {"X": [92, 103, 116, 121, 122, 132, 140, 174, 178, 220, 221, 223, 225, 226, 229, 230, 241, 248, 249, 253, 256, 257, 260, 261, 263, 267, 268, 268, 269, 270, 271, 272, 272, 273, 274, 276, 279, 281, 287, 287, 288, 289, 290, 292, 293, 295, 298, 301, 303, 306, 308, 315, 317, 317, 318, 320, 323, 326, 328, 338, 342, 346, 353, 353, 357, 357, 358, 358, 359, 360, 361, 362, 363, 365, 366, 367, 368, 369, 371, 371, 372, 373, 373, 376, 378, 385, 389, 391, 391, 393, 397, 397, 400, 401, 401, 401, 402, 405, 406, 406, 406, 407, 408, 408, 409, 411, 412, 412, 413, 413, 413, 414, 415, 416, 417, 419, 421, 423, 425, 426, 426, 426, 428, 428, 429, 431, 434, 437, 439, 439, 440, 440, 443, 446, 448, 448, 453, 455, 458, 463, 468, 470, 470, 473, 477, 477, 478, 484, 485, 486, 487, 487, 488, 493, 496, 497, 500, 510, 515, 525, 531, 532, 534, 534, 537, 537, 545, 545, 546, 546, 548, 572, 575, 580, 590, 597, 600, 600, 600, 601, 613, 614, 627, 631, 634, 634, 636, 638, 652, 653, 694, 694], "M": [94, 113, 113, 123, 150, 153, 153, 172, 172, 181, 188, 213, 239, 240, 240, 244, 244, 245, 245, 245, 246, 252, 252, 255, 255, 257, 258, 263, 264, 266, 266, 275, 277, 277, 279, 284, 287, 287, 290, 292, 294, 295, 295, 295, 295, 296, 299, 299, 300, 303, 304, 304, 309, 309, 309, 310, 317, 317, 324, 329, 331, 333, 333, 335, 336, 352, 352, 370, 372, 374, 374, 377, 377, 380, 387, 388, 389, 389, 389, 392, 392, 392, 392, 392, 392, 394, 395, 396, 397, 397, 398, 399, 399, 399, 399, 401, 404, 404, 405, 406, 407, 407, 408, 408, 409, 410, 413, 413, 413, 414, 414, 415, 415, 417, 417, 418, 420, 421, 423, 425, 426, 426, 426, 427, 429, 433, 433, 437, 437, 438, 438, 438, 441, 441, 445, 445, 447, 449, 450, 451, 452, 453, 453, 454, 462, 463, 463, 470, 476, 476, 487, 487, 487, 489, 496, 499, 499, 502, 506, 524, 526, 528, 528, 549, 549, 550, 554, 555, 556, 556, 564, 564, 566, 566, 567, 568, 574, 574, 576, 592, 631, 631, 632, 632, 634, 635, 656, 658, 688, 688, 689, 692], "A": [94, 113, 113, 150, 174, 174, 175, 177, 177, 178, 179, 183, 186, 187, 188, 188, 196, 202, 202, 258, 264, 265, 270, 270, 270, 270, 275, 278, 278, 278, 283, 283, 283, 284, 284, 285, 285, 285, 286, 286, 292, 309, 309, 310, 310, 316, 318, 318, 320, 322, 327, 328, 329, 330, 330, 330, 330, 330, 332, 333, 333, 333, 334, 334, 334, 334, 334, 334, 336, 336, 336, 336, 360, 361, 361, 364, 378, 378, 384, 384, 385, 390, 392, 392, 392, 393, 394, 396, 398, 399, 399, 399, 405, 407, 407, 407, 407, 410, 410, 411, 412, 412, 413, 415, 415, 415, 416, 416, 417, 417, 420, 420, 423, 423, 424, 433, 434, 434, 434, 436, 437, 437, 437, 438, 440, 440, 442, 442, 442, 444, 444, 444, 445, 446, 447, 447, 448, 448, 448, 448, 448, 449, 451, 454, 456, 456, 456, 457, 457, 461, 463, 466, 466, 468, 468, 473, 475, 475, 478, 548, 549, 550, 550, 559, 560, 560, 560, 563, 563, 565, 566, 566, 566, 566, 566, 566, 569, 569, 569, 579, 579, 579, 590, 598, 673, 673, 678, 684, 687, 690, 690, 728], "R": [95, 110, 113, 140, 143, 153, 156, 170, 174, 182, 197, 226, 232, 235, 238, 238, 239, 239, 245, 247, 247, 248, 257, 257, 258, 259, 260, 262, 266, 266, 273, 274, 277, 280, 281, 283, 285, 289, 289, 292, 294, 295, 295, 296, 296, 296, 297, 299, 300, 302, 305, 306, 306, 308, 311, 311, 313, 319, 320, 328, 329, 331, 332, 332, 343, 351, 356, 356, 367, 368, 375, 376, 379, 382, 383, 386, 387, 387, 388, 389, 390, 391, 392, 394, 394, 394, 395, 395, 396, 398, 399, 399, 400, 401, 401, 402, 404, 404, 405, 405, 407, 407, 407, 408, 408, 412, 412, 414, 415, 415, 415, 416, 417, 418, 418, 419, 419, 420, 420, 422, 423, 424, 427, 429, 430, 431, 432, 434, 434, 436, 437, 440, 440, 441, 442, 443, 443, 446, 452, 454, 457, 458, 458, 462, 465, 466, 470, 471, 474, 486, 487, 488, 490, 491, 498, 498, 502, 505, 505, 526, 531, 531, 543, 543, 547, 550, 552, 553, 556, 558, 558, 559, 560, 560, 564, 566, 573, 576, 577, 582, 616, 631, 632, 636, 637, 638, 644, 650, 679, 683, 694, 728], "Z": [98, 103, 103, 119, 119, 142, 142, 173, 180, 213, 213, 224, 230, 230, 234, 234, 245, 245, 250, 250, 257, 257, 261, 261, 262, 262, 262, 266, 267, 269, 269, 274, 274, 276, 277, 284, 284, 285, 285, 289, 290, 293, 294, 295, 297, 297, 300, 303, 303, 308, 309, 312, 313, 316, 316, 320, 320, 321, 332, 334, 334, 337, 342, 342, 349, 358, 358, 359, 359, 360, 362, 362, 363, 366, 366, 368, 372, 372, 372, 372, 375, 379, 382, 382, 383, 384, 384, 387, 389, 394, 394, 394, 395, 395, 395, 396, 403, 403, 405, 405, 406, 406, 407, 407, 408, 410, 410, 411, 413, 413, 413, 413, 416, 416, 417, 417, 419, 425, 425, 425, 425, 428, 428, 429, 430, 434, 436, 438, 438, 443, 443, 446, 446, 449, 449, 450, 450, 452, 452, 464, 464, 472, 472, 484, 484, 485, 486, 487, 488, 488, 490, 490, 492, 498, 501, 501, 506, 511, 511, 522, 529, 529, 530, 536, 536, 538, 538, 542, 542, 550, 552, 552, 566, 578, 591, 591, 595, 602, 605, 605, 606, 613, 623, 623, 631, 633, 640, 640, 640, 652, 687, 733]}, "dispersion_cm-1": {"(ζ, 0, 0)": {"ζ = 0": [0, 0, 0, 98, 116, 116, 209, 209, 215, 215, 215, 215, 222, 225, 225, 229, 232, 233, 239, 239, 255, "…", 633, 633, 648, 650, 719], "ζ = 1/4*": [61, 62, 87, 99, 116, 119, 176, 179, 217, 219, 219, 221, 224, 229, 231, "…", 635, 650, 652, 666, 713], "ζ = 1/2": [92, 103, 116, 121, 122, 132, 140, 174, 178, 220, 221, 223, 225, 226, 229, "…", 638, 652, 653, 694, 694]}, "(ζ, ζ, 0)": {"ζ = 0": [0, 0, 0, 98, 116, 116, 209, 209, 215, 215, 215, 215, 222, 225, 225, 229, 232, 233, 239, 239, 255, "…", 633, 633, 648, 650, 719], "ζ = 1/4*": [69, 84, 104, 112, 118, 141, 174, 179, 184, 194, 208, 220, 225, 231, 234, "…", 653, 653, 668, 669, 712], "ζ = 1/2": [94, 113, 113, 123, 150, 153, 153, 172, 172, 181, 188, 213, 239, 240, 240, 244, 244, 245, 245, 245, "…", 656, 658, 688, 688, 689, 692]}, "(0, 0, ζ)": {"ζ = 0": [0, 0, 0, 100, 116, 116, 209, 209, 215, 215, 215, 215, 222, 225, 225, 230, 232, 232, 239, 239, 255, 256, 262, 267, 267, "…", 631, 631, 633, 633, 648, 741], "ζ = 1/4*": [61, 61, 85, 104, 116, 116, 178, 178, 215, 215, 218, 226, 229, 233, 234, 234, 237, 237, 242, 251, 253, 253, "…", 636, 637, 637, 644, 671, 738], "ζ = 1/2": [98, 103, 103, 119, 119, 142, 142, 173, 180, 213, 213, 224, 230, 230, 234, 234, 245, 245, 250, 250, 257, 257, "…", 633, 640, 640, 640, 652, 687, 733]}}, "density_of_states": {"bin_width_cm-1": 40, "percent_of_modes": [0, 0, 2, 1, 2, 4, 9, 11, 7, 13, 19, 10, 5, 6, 5, 3, 2, 1, 0]}, "mean_frequency_cm-1": 397, "mean_frequency_by_element_cm-1": {"Cu": 115, "Mg": 351, "Al": 399, "O": 449}, "debye_temperature_of_the_mean_frequency_K": 761, "widest_gap_cm-1": 0, "zero_point_energy_meV_per_atom": 73.8, "vibrational_free_energy_meV_per_atom": {"50 K": 74, "100 K": 73, "200 K": 69, "298 K": 58, "600 K": -11, "1000 K": -156}, "vibrational_entropy_J_per_K_mol_atoms": {"50 K": 0.2, "100 K": 1.6, "200 K": 7.5, "298 K": 13.9, "600 K": 28.7, "1000 K": 40.8}, "isochoric_heat_capacity_J_per_K_mol_atoms": {"50 K": 0.6, "100 K": 4.2, "200 K": 13.4, "298 K": 18.4, "600 K": 23.0, "1000 K": 24.2}, "isochoric_specific_heat_at_298_K_J_per_g_K": 0.883, "mean_on_site_force_constant_N_per_m": {"Cu": 59, "Mg": 193, "Al": 299, "O": 201}, "rms_displacement_along_one_axis_at_298_K_Å": {"Cu": 0.101, "Mg": 0.063, "Al": 0.06, "O": 0.063}, "rms_displacement_along_one_axis_at_0_K_Å": {"Cu": 0.05, "Mg": 0.047, "Al": 0.044, "O": 0.051}, "rms_displacement_by_axis_at_298_K_Å": {"Cu": {"c": 0.112, "perpendicular to c": 0.095}, "Mg": {"c": 0.064, "perpendicular to c": 0.063}, "Al": {"c": 0.052, "perpendicular to c": 0.063}, "O": {"c": 0.063, "perpendicular to c": 0.063}}}, "ground_state": {"method": "r²SCAN", "program": "dft", "energy_above_hull_meV_per_atom": 25, "magnetic_order": "none"}, "notes_on_the_results": {"notes": ["The zone's boundary is listed only where a wave doubles the cell. The softest mode there has 90% of its kinetic energy on Cu, and moves the atoms mostly along c. Cu moves furthest.", "The spectrum has no gap wider than 6 cm⁻¹.", "The remaining notes are on the crystal's structure and ground state.", "Learned potentials relaxed some other structures of this formula and put them higher, and DFT didn't calculate them, so one may still be lower."]}, "run_times": {"this_property": ["r²SCAN single point, 149 runs: from 23 s (64 atoms, 4×4×4 k-mesh) to 4.2 min (128 atoms, 32 k-points) on 16 vCPUs, summing to 4.7 h.", "r²SCAN DFPT permittivity and Born charges with their ground state (64 atoms, 36 k-points, further k-points of its own for the field's response): 92 s on 16 vCPUs (AMD EPYC).", "phonopy, phonon spectrum and thermal properties from given force constants (64 atoms): 11 s on 4 vCPUs (AMD EPYC).", "phonopy, phonon density of states from given force constants (64 atoms): 3 s on 4 vCPUs (AMD EPYC).", "phonopy, phonon dispersion from given force constants (64 atoms): 3 s on 4 vCPUs (AMD EPYC).", "Together these used 75 vCPU-hours."]}}